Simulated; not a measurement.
{"property": "core-level binding energies and their shifts (XPS)", "surface": "bare Al(111)", "species": "HCOOH (formic acid), adsorbed whole. 2 of its O are each bonded to 1 Al of the surface; its C is bonded to 1 Al of the surface.", "structure_from": "r²SCAN+rVV10 in our DFT code relaxed it, after a search with a learned potential. It's the lowest structure found in which the adsorbate stays whole, and its reactions, which may lead lower, weren't searched for. In that functional it lies at -1.00 eV from the clean slab and the free adsorbate.", "series": ["Core levels after adsorption of HCOOH on the close-packed faces of bare metals, changing the metal"], "slab": "The slab was cut from the bulk crystal, with 4 atomic layers. The lowest 2 are held at the bulk's places. Here its cell has 64 Al, 2 O, C and 2 H in all, on 1.10 nm², which makes 0.91 of the added species per nm².", "definition": "A binding energy is the energy that takes one electron out of that atom's core shell, with the other electrons relaxed and the nuclei held, as in the main line of an X-ray photoelectron spectrum (XPS). It counts from the Fermi level. For a shift from a gas, the clean face's work function is added. A shift is this line less the other, so that a positive one is a higher binding energy. Its initial-state part is the change in the depth of the shell's Kohn–Sham level without a hole, and its final-state part is the rest, which is negative where the hole is better screened. Satellites, multiplets and vibrations are left out.", "method": "Plane-wave PAW DFT in VASP 6.6.1, in r²SCAN, RPBE and PBEsol, all on that one structure, with a cutoff of 450 eV, real-space projectors, Gaussian smearing of 0.15 eV, a Γ-centred 3×3 mesh, and the Coulomb kernel cut off across the vacuum. The PAW files are Al_GW, O, C and H. Each energy is the difference of two self-consistent total energies, with and without the hole (ΔSCF). The hole is spherical and has no spin, and the rest of the core is frozen. The runs have no spin. The electron goes to the Fermi level. Our own classical correction, for a charge and its mirror image with the calculated dipole, takes out the repulsion of the hole's periodic images. Charges are Bader's, from critic2, and count the hole's own. They're only a rough guide to a shift, since a hole makes its atom's basin swell, and the border between two atoms of one element moves easily. So a species' gain of Bader electrons overstates what the hole draws from the slab, most of all where its atom is bonded to the surface. A bond here is a distance within about 0.4 Å of the sum of two covalent radii.", "scale": "The calculation gives only differences, so each functional is made to match one measured line of each element, which no shift depends on: O 1s at 539.9 eV in H2O gas (as given by Ozaki et al., 2016); C 1s at 290.84 eV in CH4 gas (as given by Wang and Chong, 2025); Al 2p3/2 at 72.7 eV from the Fermi level in aluminium (as given by Preobrajenski et al., 2021).", "known_errors": "Our lab check was on faces of metals, clean and with atoms or small molecules. r²SCAN missed 19 measured shifts of the substrate's own top atoms by 0.07 eV on average, or 20% of their mean size (RPBE by 0.06 eV and PBEsol by 0.06 eV), and by 0.1 at most, and had the right sign in 15 of the 15 of 0.2 eV or more. It missed 34 binding energies by 0.20 eV on average, or 0.05% (RPBE by 0.26 eV and PBEsol by 0.27 eV), and by 0.7 at most. In a change of those from one species or surface to another it missed by 0.29 eV, or 23% of the changes' mean size. That met our own marks. It had no case like this one, with such a species on this sort of substrate, so these values' errors may be larger. On the molecules by which we chose the PAW files, r²SCAN's shifts differed on average from those of all-electron PySCF, whose whole core relaxes, by 0.03 eV for O (2%; 8 molecules; 0.05 eV in the final-state part alone), 0.05 eV for C (1%; 10 molecules; 0.03 eV in the final-state part alone) and 0.15 eV for Al (6%; 6 molecules; 0.09 eV in the final-state part alone). In tests on Al, Cu or Ru, a line moved by 0.02 eV on average and 0.07 at most with the holes twice as far apart, at the same coverage (6 holes, in PBEsol); by 0.01 eV on average and 0.02 at most with a finer k-mesh (6 holes, in PBEsol); by 0.04 eV on average and 0.14 at most with a cutoff of 600 eV and exact projectors (6 holes, in r²SCAN). At the top of a tall species the holes' distance moved one by 0.11 eV. No thicker slab of a metal was tested. No shift of a surface species from a free molecule was checked against measurements, and such a one also has the error of the face's vacuum level. The lines are for this coverage, and include the field of the species in the other cells. In three PBEsol tests outside metals, a quarter of the coverage moved a line by 0.14 to 0.37 eV, or 14 to 27% of the species' change to the vacuum level. A line also depends on its structure: bonds 0.02 Å shorter moved one molecule's Hf 4f by 0.22 eV.", "substrate": {"about": "Its own lines are of a hole in a supercell of 64 atoms of the bulk crystal, at the slab's calculated lattice. The scales' crystals have lattices of their own, so even a pure metal's line can differ a little from the one that sets its scale.", "binding_energy_eV": {"Al 2p3/2": {"r²SCAN": 72.65, "RPBE": 72.64, "PBEsol": 72.64}}, "clean_face's_work_function_eV": {"r²SCAN": 4.07, "RPBE": 3.97, "PBEsol": 4.1}, "work_function_with_the_species_in_r²SCAN_eV": 3.85}, "lines": [{"line": "O 1s", "atom": "O1", "which_is": "O in HCOOH, bonded to C, and to Al of the surface", "atoms_like_it_with_itself": 1, "bond_lengths_ang": {"C": [1.36], "surface Al": [1.8]}, "height_over_the_clean_face's_outermost_heavy_atom_ang": 1.9, "binding_energy_eV": {"r²SCAN": 531.09, "RPBE": 531.09, "PBEsol": 531.28}, "shifts": [{"from": "free HCOOH's O bonded to C", "eV": {"RPBE": -3.74, "PBEsol": -3.58}, "initial-state_part_in_r²SCAN_eV": -0.18, "final-state_part_in_r²SCAN_eV": -3.54}], "in_r²SCAN": {"bader_charge_without_and_with_the_hole_e": [-1.38, -0.83], "species'_gain_of_bader_electrons_with_the_hole": 0.42, "correction_for_the_hole's_images_already_included_eV": -0.01}}, {"line": "C 1s", "atom": "C2", "which_is": "C in HCOOH, bonded to H and 2 O, and to Al of the surface", "atoms_like_it_with_itself": 1, "bond_lengths_ang": {"H": [1.1], "O": [1.36, 1.56], "surface Al": [2.09]}, "height_over_the_clean_face's_outermost_heavy_atom_ang": 1.9, "binding_energy_eV": {"r²SCAN": 286.44, "RPBE": 286.36, "PBEsol": 286.51}, "shifts": [{"from": "free HCOOH's C bonded to H and 2 O", "eV": {"r²SCAN": -5.22, "RPBE": -5.11, "PBEsol": -4.98}, "initial-state_part_in_r²SCAN_eV": -1.1, "final-state_part_in_r²SCAN_eV": -4.12}], "in_r²SCAN": {"bader_charge_without_and_with_the_hole_e": [0.35, -0.28], "species'_gain_of_bader_electrons_with_the_hole": 0.5, "correction_for_the_hole's_images_already_included_eV": -0.01}}, {"line": "O 1s", "atom": "O3", "which_is": "O in HCOOH, bonded to H and C, and to Al of the surface", "atoms_like_it_with_itself": 1, "bond_lengths_ang": {"H": [0.97], "C": [1.56], "surface Al": [1.92]}, "height_over_the_clean_face's_outermost_heavy_atom_ang": 2.0, "binding_energy_eV": {"r²SCAN": 533.3, "RPBE": 533.23, "PBEsol": 533.36}, "shifts": [{"from": "free HCOOH's O bonded to H and C", "eV": {"r²SCAN": -3.38, "RPBE": -3.45, "PBEsol": -3.3}, "initial-state_part_in_r²SCAN_eV": 0.13, "final-state_part_in_r²SCAN_eV": -3.51}], "in_r²SCAN": {"bader_charge_without_and_with_the_hole_e": [-1.28, -0.85], "species'_gain_of_bader_electrons_with_the_hole": 0.45, "correction_for_the_hole's_images_already_included_eV": -0.01}}, {"line": "Al 2p3/2", "atom": "Al4", "which_is": "surface Al bonded to 8 Al, and to C of the species", "atoms_like_it_with_itself": 1, "bond_lengths_ang": {"Al": "2.76 to 2.96", "species C": [2.09]}, "height_over_the_clean_face's_outermost_heavy_atom_ang": 0.2, "binding_energy_eV": {"r²SCAN": 72.59, "RPBE": 72.63, "PBEsol": 72.63}, "shifts": [{"from": "the substrate's own line", "eV": {"r²SCAN": -0.06, "RPBE": -0.02, "PBEsol": -0.01}, "initial-state_part_in_r²SCAN_eV": -0.14, "final-state_part_in_r²SCAN_eV": 0.08}], "in_r²SCAN": {"bader_charge_without_and_with_the_hole_e": [0.69, -0.67], "correction_for_the_hole's_images_already_included_eV": 0.0}}, {"line": "Al 2p3/2", "atom": "Al5", "which_is": "surface Al bonded to 7 Al, and to O of the species", "atoms_like_it_with_itself": 1, "bond_lengths_ang": {"Al": "2.73 to 2.96", "species O": [1.8]}, "height_over_the_clean_face's_outermost_heavy_atom_ang": 0.2, "binding_energy_eV": {"r²SCAN": 72.87, "RPBE": 72.9, "PBEsol": 72.89}, "shifts": [{"from": "the substrate's own line", "eV": {"r²SCAN": 0.22, "RPBE": 0.25, "PBEsol": 0.24}, "initial-state_part_in_r²SCAN_eV": 0.05, "final-state_part_in_r²SCAN_eV": 0.17}], "in_r²SCAN": {"bader_charge_without_and_with_the_hole_e": [0.78, -0.49], "correction_for_the_hole's_images_already_included_eV": 0.0}}, {"line": "Al 2p3/2", "atom": "Al6", "which_is": "surface Al bonded to 8 Al, and to O of the species", "atoms_like_it_with_itself": 1, "bond_lengths_ang": {"Al": "2.73 to 2.96", "species O": [1.92]}, "height_over_the_clean_face's_outermost_heavy_atom_ang": 0.2, "binding_energy_eV": {"r²SCAN": 73.11, "RPBE": 73.12, "PBEsol": 73.11}, "shifts": [{"from": "the substrate's own line", "eV": {"r²SCAN": 0.45, "RPBE": 0.48, "PBEsol": 0.46}, "initial-state_part_in_r²SCAN_eV": 0.4, "final-state_part_in_r²SCAN_eV": 0.05}], "in_r²SCAN": {"bader_charge_without_and_with_the_hole_e": [0.53, -0.73], "correction_for_the_hole's_images_already_included_eV": 0.0}}], "agreement_of_the_functionals": {"shifts_whose_sign_they_agree_on": 5, "shifts_whose_sign_they_disagree_on": 0, "other_shifts_within_0.1_eV_of_zero_in_one_or_more": 1, "their_mean_span": "0.11 eV, or 5% of the shifts' mean size"}, "clean_face's_top_atoms'_binding_energies_in_r²SCAN_eV": ["Al bonded to 9 Al, 0.0 Å deep: 72.58", "Al bonded to 12 Al, 2.3 Å deep: 72.63"], "structure": {"about": "In Å, with z along the outward normal. The atoms with lines are numbered, and the rest of the species and the slab's nearest atoms follow.", "cell_ang": [[11.281, 0.0, 0.0], [-5.641, 9.77, 0.0], [0.0, 0.0, 20.0]], "atoms": ["O1 0.00 0.00 0.00", "C2 -0.22 1.34 0.06", "O3 1.19 2.01 0.10", "Al4 -1.15 2.05 -1.66", "Al5 0.30 -0.61 -1.66", "Al6 1.81 2.08 -1.72", "H 1.73 1.47 0.71", "H -0.64 1.63 1.03", "Al 1.73 -2.93 -1.83", "Al 3.14 4.46 -1.88", "Al -1.13 -2.94 -1.89", "Al 4.56 1.99 -1.81", "Al -2.52 4.45 -1.81", "Al -3.94 1.99 -1.81", "Al 0.30 4.50 -1.90", "Al 3.13 -0.46 -1.85", "Al 3.12 2.78 -4.16", "Al 0.30 2.77 -4.08", "Al 0.32 -2.07 -4.16", "Al -2.58 -0.47 -1.90", "Al -2.49 2.79 -4.14", "Al -1.07 0.38 -4.05", "Al 1.69 0.37 -4.09"]}, "run_times": ["the ground state of a slab in VASP, in PBEsol and then RPBE and then r²SCAN (69 atoms): 484 s on 16 vCPUs (AMD EPYC).", "a core hole of a slab in VASP, in PBEsol and then RPBE and then r²SCAN, 6 runs (69 atoms): 396 to 487 s each on 16 vCPUs (Intel Xeon)."]}